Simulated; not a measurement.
{"formula": "Ba2Zn3Al4Si", "space_group": "P-4m2", "property": "Bader charges", "method": {"name": "r²SCAN, with Bader's analysis of the density", "program": "our DFT code", "known_error": "In our tests on over 100 crystals, our DFT code's and VASP's mean charges of an element differed by 0.01 e in the median, and by about 0.3 e at most, in perchlorates, where our DFT code's match a calculation with all the electrons."}, "notes": ["Sites are numbered by element in the order of the structure's list, and are given only where an element's atoms differ by 0.05 e or more.", "A Bader charge is not an oxidation state: in a salt it's usually smaller, and in an alloy it also counts how the atoms share the space.", "Our own script averages the atoms' charges, and gives any maximum of the density on a bond between two like atoms of a non-metal or metalloid to those atoms.", "Electrons between the atoms, as in an electride, count as an atom's unless the density has a maximum there."], "values": {"mean_charges_e": {"Ba": 1.16, "Zn": -0.98, "Al": 0.58, "Si": -1.68}, "charges_of_unlike_sites_e": {"Zn1": -0.75, "Zn2": -1.1, "Al1": 0.43, "Al2": 0.42, "Al3": 0.73}, "mean_basin_volumes_Å3": {"Ba": 26.0, "Zn": 23.8, "Al": 17.1, "Si": 29.1}}, "structure": {"cell": {"a": 4.457, "c": 11.121}, "sites": [["Ba", "2g", 0, 0.5, 0.2437], ["Zn", "1a", 0, 0, 0], ["Zn", "2g", 0, 0.5, 0.6314], ["Al", "1c", 0.5, 0.5, 0.5], ["Al", "1d", 0, 0, 0.5], ["Al", "2g", 0, 0.5, 0.8753], ["Si", "1b", 0.5, 0.5, 0]], "relaxed_in": "r²SCAN", "starting_structure": "a calculated one from the Alexandria database"}, "ground_state": {"method": "r²SCAN", "program": "our DFT code", "energy_above_hull_meV_per_atom": 46, "magnetic_order": "none"}, "run_times": {"this_property": ["Our DFT code, r²SCAN single point with Bader charges (10 atoms, 384 k-points): 33 s on 4 vCPUs (AMD EPYC)."]}}